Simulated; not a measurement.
{"material": "amorphous Sb₄₆Sn₁₄Te₂₁S₁₉", "family": "selector and phase-change alloys", "design": {"base": "Sb", "second": "Te", "second_percent": 21, "third": "Sn", "third_percent": 14, "fourth": "S", "fourth_percent": 19}, "nominal_atomic_percent": {"S": 19.0, "Sb": 46.0, "Sn": 14.0, "Te": 21.0}, "method": "One cell of this glass, which learned potentials quenched from the melt and DFT then relaxed. One cell's values scatter about the glass's. The melts were cooled under a load, which was chosen to bring six trial glasses near their measured densities. So fast a quench leaves more disorder than a real glass has, and the composition may really crystallise or unmix. The cells were relaxed in r²SCAN+rVV10 at one k-point, without spin, first by VASP and then more tightly by our DFT code, which moved this cell's atoms by up to 0.83 Å. The density, the neighbours, the spectrum and HSE06's levels are our DFT code's, of the cells as it left them. The moduli, the formation energy and any dielectric constant are VASP's, of the cells as VASP had left them. A cell counts as relaxed if no force is over 0.15 eV/Å. A learned potential proposes how the ions follow a strain or a field, and directions in which it slides are pinned. That can leave one cell's modulus a fifth too high. The moduli are Voigt's averages, an upper bound. Neighbours are counted within 0.4 Å of the sum of their covalent radii but not across four-membered rings, and their means are over the atoms. The mean bond length averages each kind of bond's median. The formation energy is from the elements' crystals and molecules, whose runs had their own cutoff and k-meshes, with no correction. The electrons' responses are plain r²SCAN's. The spectrum is our DFT code's, of independent electrons on a 2×2×2 mesh, with the empty bands raised by HSE06's shift. Tauc's line is fitted where α is 100,000 to 400,000 per cm. The index is at 1550 nm, from that spectrum alone. The index leaves out the defects' absorption, below the Tauc gap or under 0.25 eV in r²SCAN. A nearly gapless cell's index can be a fifth from the others'. In plain r²SCAN this cell's gap is 0.50 eV at Γ, but 0.22 eV on the spectrum's mesh, so a gap at Γ overstates its band gap.", "check_against_measurements": {"summary": "Against measurements on chalcogenide films and glasses, this method's mean error, and its root-mean-square error in a change, were: density 3% low and 4% (32 cases, and 1 with no value); Young's modulus 14% low and 20% (32 cases); index 7% high and 11% (18 cases); dielectric constant κ 4% high and 24% (8 cases, and 2 with no value); Tauc gap 22% low and 29% (27 cases). Over amorphous materials of all sorts, they were 1% high and 2% for 50 bond lengths, and 1% high and 13% for 53 coordination numbers. Between like materials the Tauc gap did no better than predicting no change. There were too few cases to judge dielectric constant κ. No formation energy or thermal conductivity was compared. The check didn't have our DFT code's relaxation, spectra and levels, so the errors with those are untested.", "properties": {"density": {"bar": "met", "least_change_taken_as_resolved": "10%"}, "Young's modulus": {"bar": "missed, with an error in a change of 20%, against a bar of 13% and 44% for predicting no change", "least_change_taken_as_resolved": "22%"}, "refractive index": {"bar": "missed, with an error in a change of 11%, against a bar of 3.5% and 22% for predicting no change", "least_change_taken_as_resolved": "13%"}, "mean bond length": {"bar": "missed, with an error in a change of 2.7% among films, against a bar of 2% and 22% for predicting no change", "least_change_taken_as_resolved": "4%"}, "mean coordination number": {"bar": "missed, with an error in a change of 13% (15% among films), against a bar of 10% and 69% for predicting no change", "least_change_taken_as_resolved": "17%"}}, "failed": {"Tauc gap, between like materials": "an error in a change of 29%, against a bar of 9% and 24% for predicting no change"}}, "atoms_in_the_cell": {"S": 19, "Sb": 46, "Sn": 14, "Te": 21}, "density_g_per_cm3": 5.571, "youngs_modulus_gpa": null, "mean_coordination": 2.8, "mean_bond_length_angstrom": 2.785, "formation_energy_ev_per_atom": -0.072, "refractive_index": 4.653, "tauc_gap_ev": 0.64, "bulk_modulus_gpa": null, "shear_modulus_gpa": null, "hse06_gap_between_levels_at_gamma_ev": 0.696, "failures": ["It gave no response to a field. The electrons didn't reach self-consistency."], "structure_from_the_learned_potential": {"cubic_cell_side_angstrom": 14.478, "positions_angstrom": {"S": [[2.893, 8.933, 3.446], [8.132, 2.105, 11.05], [5.601, 7.223, 4.391], [1.266, 6.369, 12.05], [11.005, 0.339, 7.195], [14.236, 6.868, 8.748], [12.717, 8.362, 11.866], [5.25, 8.047, 8.285], [10.351, 10.878, 1.209], [3.309, 5.492, 2.435], [6.582, 13.37, 1.939], [7.754, 13.383, 13.201], [6.77, 5.787, 1.398], [10.124, 10.913, 12.156], [7.26, 9.597, 2.337], [6.113, 4.983, 9.58], [4.916, 11.506, 4.116], [0.677, 7.358, 1.156], [11.652, 1.837, 10.723]], "Sb": [[13.571, 0.431, 11.577], [7.049, 5.381, 13.422], [4.809, 10.982, 0.204], [8.648, 14.113, 0.962], [2.826, 7.895, 8.952], [10.666, 12.924, 3.627], [0.231, 2.992, 9.757], [12.221, 2.881, 1.296], [13.686, 5.554, 10.753], [1.078, 13.389, 3.99], [3.389, 0.678, 10.927], [11.887, 11.28, 13.851], [4.735, 7.469, 2.037], [5.894, 11.594, 11.471], [12.333, 6.169, 3.351], [7.18, 14.091, 6.193], [11.312, 6.77, 6.911], [2.995, 3.494, 9.271], [0.763, 0.632, 1.659], [8.028, 7.916, 4.011], [13.856, 9.545, 4.369], [3.888, 12.138, 7.992], [6.039, 1.881, 7.55], [0.911, 11.382, 10.958], [4.155, 13.547, 5.441], [10.295, 8.051, 11.523], [11.167, 8.5, 4.586], [1.616, 13.558, 9.206], [7.978, 1.311, 4.004], [12.399, 7.513, 0.828], [13.452, 9.172, 9.527], [2.522, 10.991, 2.05], [10.711, 11.45, 6.132], [3.089, 3.177, 4.888], [0.725, 9.822, 0.095], [14.27, 0.687, 5.88], [9.337, 13.171, 8.064], [10.166, 4.493, 2.583], [3.441, 10.054, 10.875], [5.6, 13.815, 9.621], [3.468, 5.892, 10.936], [3.244, 8.887, 13.476], [8.123, 3.54, 8.853], [10.143, 2.96, 5.05], [6.061, 3.37, 4.998], [13.313, 11.89, 2.799]], "Sn": [[3.679, 13.508, 13.524], [10.125, 3.236, 12.382], [1.325, 4.994, 14.444], [8.311, 10.072, 14.269], [5.226, 3.605, 1.733], [7.441, 7.446, 9.676], [1.248, 6.9, 3.627], [11.036, 2.587, 8.301], [5.54, 5.73, 7.108], [9.706, 13.476, 11.45], [7.441, 11.77, 3.801], [13.063, 12.796, 7.154], [6.32, 1.291, 12.747], [4.657, 9.491, 5.784]], "Te": [[3.567, 0.612, 1.456], [0.45, 10.486, 6.807], [12.802, 5.06, 13.935], [6.288, 7.879, 12.334], [11.679, 14.182, 13.718], [7.666, 10.652, 9.575], [8.725, 5.58, 6.388], [13.438, 3.627, 7.178], [0.917, 12.731, 13.563], [4.548, 3.91, 13.333], [10.396, 5.377, 10.343], [0.153, 3.297, 2.792], [0.759, 2.29, 12.913], [12.303, 12.251, 9.819], [10.766, 9.053, 8.478], [2.551, 1.288, 6.906], [9.61, 7.334, 14.289], [11.97, 0.936, 3.877], [2.565, 5.292, 6.816], [7.685, 9.582, 6.25], [7.907, 2.352, 0.536]]}}, "structure_relaxed_by_dft": {"cubic_cell_side_angstrom": 14.651, "positions_angstrom": {"S": [[2.992, 9.112, 3.2], [8.136, 2.253, 11.238], [5.668, 7.333, 4.247], [1.231, 6.137, 12.149], [11.373, 0.318, 7.752], [14.327, 6.854, 9.072], [12.612, 8.423, 12.272], [5.022, 8.307, 8.539], [10.938, 10.703, 0.968], [3.376, 6.177, 1.467], [6.658, 13.412, 2.021], [7.814, 13.638, 13.468], [6.769, 5.833, 1.385], [10.059, 11.154, 12.208], [7.737, 9.835, 2.518], [5.989, 5.196, 9.613], [5.044, 11.643, 4.183], [0.438, 7.743, 1.028], [11.827, 2.342, 11.161]], "Sb": [[13.539, 0.667, 11.842], [7.214, 5.655, 13.604], [4.776, 10.986, 0.119], [8.607, 14.406, 1.037], [2.597, 7.591, 9.021], [11.035, 12.763, 3.77], [0.257, 2.894, 9.695], [12.542, 2.727, 1.493], [13.874, 5.296, 10.922], [1.096, 13.36, 4.361], [3.289, 0.888, 10.707], [12.07, 11.355, 13.595], [5.053, 7.938, 1.858], [5.7, 11.861, 11.482], [12.651, 5.986, 3.605], [7.476, 14.399, 6.357], [11.64, 6.783, 7.043], [3.029, 3.345, 9.074], [0.83, 0.404, 1.997], [8.152, 7.953, 4.102], [14.23, 9.331, 4.587], [4.065, 12.489, 7.839], [6.05, 1.958, 7.607], [1.069, 11.857, 10.737], [4.632, 13.872, 5.342], [10.201, 8.054, 11.817], [11.475, 8.441, 4.668], [1.762, 13.96, 8.817], [8.162, 1.523, 4.195], [12.625, 7.38, 1.104], [13.421, 9.133, 9.941], [2.545, 11.211, 1.908], [10.778, 11.377, 6.261], [3.624, 3.811, 4.671], [0.685, 10.221, 14.53], [14.254, 0.239, 6.27], [9.777, 13.216, 8.401], [10.493, 4.35, 2.77], [3.41, 10.208, 10.74], [5.607, 14.123, 9.645], [3.525, 5.643, 10.992], [3.105, 9.099, 13.363], [7.957, 3.63, 9.095], [10.4, 2.977, 5.309], [6.506, 3.683, 5.305], [13.716, 11.725, 3.093]], "Sn": [[3.966, 13.689, 13.824], [9.954, 3.496, 12.704], [1.135, 4.804, 14.416], [8.564, 10.292, 14.57], [4.889, 3.931, 1.636], [7.326, 7.828, 9.816], [1.546, 6.914, 3.222], [10.994, 2.598, 8.653], [5.581, 6.177, 7.172], [9.745, 13.747, 11.786], [7.584, 11.985, 3.957], [13.268, 12.355, 7.238], [6.174, 1.364, 12.811], [4.695, 9.558, 5.81]], "Te": [[3.608, 0.388, 1.755], [0.464, 10.159, 7.142], [12.794, 4.909, 14.27], [6.253, 8.092, 12.534], [11.761, 14.359, 13.933], [7.516, 10.885, 9.612], [9.096, 5.567, 6.435], [13.415, 3.584, 7.394], [1.125, 12.996, 13.306], [4.51, 3.886, 13.422], [10.213, 5.496, 10.619], [0.297, 3.04, 2.998], [0.837, 2.145, 13.26], [12.328, 12.238, 9.919], [10.833, 8.923, 8.732], [2.585, 1.741, 6.127], [9.534, 7.344, 14.561], [12.199, 0.642, 4.19], [2.678, 6.059, 6.524], [7.696, 9.513, 6.4], [7.489, 2.321, 0.575]]}}, "structure_as_vasp_had_left_it": {"cubic_cell_side_angstrom": 14.62, "positions_angstrom": {"S": [[2.987, 9.014, 3.262], [8.121, 2.231, 11.171], [5.78, 7.391, 4.288], [1.259, 6.266, 12.099], [11.122, 0.353, 7.456], [14.329, 6.982, 8.973], [12.691, 8.378, 12.205], [5.174, 8.275, 8.398], [10.846, 10.727, 0.994], [3.381, 5.739, 2.171], [6.557, 13.451, 1.905], [7.797, 13.633, 13.232], [6.841, 5.793, 1.447], [10.175, 11.107, 12.168], [7.655, 9.923, 2.445], [6.028, 5.194, 9.553], [4.926, 11.656, 4.135], [0.553, 7.611, 1.103], [11.784, 2.128, 11.005]], "Sb": [[13.617, 0.567, 11.771], [7.241, 5.574, 13.615], [4.818, 10.928, 0.195], [8.602, 14.185, 0.87], [2.828, 7.801, 9.091], [10.792, 12.622, 3.703], [0.277, 2.959, 9.79], [12.395, 2.767, 1.379], [13.863, 5.442, 10.854], [0.936, 13.418, 4.13], [3.328, 0.755, 10.873], [12.11, 11.34, 13.649], [4.904, 7.635, 1.911], [5.909, 11.726, 11.522], [12.594, 5.989, 3.593], [7.263, 14.36, 6.255], [11.558, 6.765, 7.127], [3.083, 3.298, 9.206], [0.802, 0.494, 1.737], [8.213, 8.088, 4.024], [14.204, 9.451, 4.713], [4.021, 12.338, 7.955], [5.951, 1.909, 7.695], [1.066, 11.604, 10.901], [4.283, 13.767, 5.397], [10.281, 8.084, 11.772], [11.489, 8.441, 4.728], [1.723, 13.75, 9.046], [8.035, 1.529, 4.127], [12.637, 7.437, 1.107], [13.442, 9.228, 9.848], [2.562, 11.128, 1.985], [10.795, 11.488, 6.333], [3.272, 3.414, 4.778], [0.74, 10.011, 14.609], [14.125, 0.666, 5.78], [9.362, 13.341, 8.16], [10.386, 4.434, 2.664], [3.491, 10.031, 10.944], [5.632, 14.01, 9.693], [3.552, 5.701, 10.996], [3.212, 8.903, 13.544], [7.98, 3.6, 9.022], [10.269, 3.028, 5.204], [6.181, 3.512, 5.247], [13.542, 11.663, 3.016]], "Sn": [[3.989, 13.619, 13.74], [10.024, 3.447, 12.563], [1.198, 4.933, 14.435], [8.551, 10.231, 14.472], [5.256, 3.633, 1.753], [7.427, 7.597, 9.737], [1.414, 6.926, 3.521], [10.999, 2.597, 8.56], [5.637, 6.093, 7.029], [9.853, 13.673, 11.539], [7.47, 12.058, 3.892], [13.145, 12.926, 7.256], [6.227, 1.429, 12.854], [4.7, 9.583, 5.762]], "Te": [[3.599, 0.375, 1.706], [0.372, 10.577, 7.179], [12.807, 5.01, 14.181], [6.317, 7.989, 12.432], [11.761, 14.322, 13.833], [7.683, 10.826, 9.612], [8.999, 5.608, 6.391], [13.418, 3.661, 7.396], [1.126, 12.92, 13.393], [4.609, 3.99, 13.548], [10.19, 5.504, 10.508], [0.223, 3.093, 2.856], [0.865, 2.321, 13.074], [12.487, 12.482, 9.977], [10.792, 9.014, 8.734], [2.408, 1.48, 6.628], [9.598, 7.365, 14.558], [11.847, 0.626, 3.86], [2.715, 5.678, 6.486], [7.728, 9.689, 6.309], [7.836, 2.312, 0.539]]}}, "notes_on_the_results": {"why_null": "Values of youngs_modulus_gpa, bulk_modulus_gpa and shear_modulus_gpa that aren't known to be sound are left out."}, "run_times": ["melt and quench on a learned NEP in LAMMPS, and an anneal on PET-MAD-S 1.6, 6 runs (100 atoms): 900 to 1,447 s each on 4 vCPUs (AMD EPYC).", "r²SCAN+rVV10 relaxation in our DFT code, 6 runs (100 atoms): 83 to 310 s each on 8 vCPUs (AMD EPYC, Intel Xeon).", "r²SCAN optical spectrum and HSE06 levels in our DFT code, 6 runs (100 atoms): 139 to 177 s each on 16 vCPUs (AMD EPYC, Intel Xeon)."]}